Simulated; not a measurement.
{"formula": "MgTe2O5", "space_group": "Pbcn", "property": "the electronic and static permittivities, Born charges and optical vibrations at Γ", "method": {"name": "the dielectric response, starting from the crystal as relaxed in revPBE", "program": "our DFT code", "run_in": "revPBE", "as_run": ["Our DFT code calculated the response to a field and the vibrations at Γ by perturbation theory in revPBE, for the relaxed crystal."], "by_quantity": ["birefringence: revPBE, of the electrons alone, at long wavelengths; in size", "refractive index: revPBE, of the electrons alone, at long wavelengths"], "in_general": "Perturbation theory gives the electronic permittivity and, except in most magnets, the Born charges. Where it can't take the ground state's functional, another stands in. Harmonic vibrations give the ions' part. Against measurements, r²SCAN's electronic permittivity was typically 5% off (HSE06's 2%), at worst 31% high or 66% low, and the top frequency 3%. Across 120 crystals, r²SCAN's static permittivity was typically 4% off below 20, and 21% above. Our DFT code gives the electrons' response and force constants. A repeat uses VASP. Our own scripts take slopes where runs give only forces or Berry phases, impose symmetry and sum rules, find the modes, and apply Gonze and Lee's formulas."}, "notes": ["Our DFT code calculated the response to a field and the vibrations at Γ by perturbation theory in revPBE, for the relaxed crystal."], "values": {"electronic_permittivity": 4.26, "static_permittivity": 15.5, "refractive_index": 2.064, "birefringence": 0.126, "lowest_optical_vibration_at_Γ_in_cm⁻¹": 45, "highest_vibration_at_Γ_without_the_longitudinal_shift_in_cm⁻¹": 758, "highest_vibration_at_Γ_with_the_longitudinal_shift_in_cm⁻¹": 758}, "structure": {"cell": {"a": 7.483, "b": 10.994, "c": 6.152}, "sites": [["Mg", "4c", 0, 0.0601, 0.25], ["Te", "8d", 0.1391, 0.3464, 0.0162], ["O", "4c", 0, 0.4372, 0.25], ["O", "8d", 0.1462, 0.0657, 0.5514], ["O", "8d", 0.1908, 0.2063, 0.1846]], "relaxed_in": "revPBE", "starting_structure": "a measured one from the Crystallography Open Database"}, "notes_on_the_results": {"notes": ["Electronic permittivity ε∞, with the ions held: 4.12 along a, 4.07 along b and 4.59 along c, with a mean of 4.26. Well below the gap and above the vibrations, the mean gives a refractive index of 2.064, and the birefringence is 0.126.", "Born charges in e, as means over directions: Mg +2.45 (principal values +2.02, +2.59 and +2.73), Te +3.77 (principal values +2.28, +3.39 and +5.65), O1 −2.48 (principal values −4.45, −2.00 and −0.99), O2 −1.74 (principal values −2.76, −1.54 and −0.91), O3 −2.02 (principal values −3.71, −1.28 and −1.07).", "Static permittivity, with the ions free and the cell held: 23.5 along a, 8.91 along b and 13.9 along c, with a mean of 15.5. Of the 11.2 that the ions add to the mean, 2.72 comes from the vibration at 56 cm⁻¹ (kinetic energy 87% Te and 12% O), 1.67 from that at 85 cm⁻¹ (70% Te and 21% O) and 1.12 from that at 146 cm⁻¹ (71% O and 29% Te). The polar vibrations' mean frequency, weighted by what each adds and taken over inverse squares, is 96 cm⁻¹.", "Optical vibrations at Γ, without the longitudinal shift, run from 45 to 758 cm⁻¹, and number 93. The lowest one's kinetic energy is 81% Te and 18% O, and the highest one's 91% O. With the field that a long polar wave brings, the polar vibrations reach 746 cm⁻¹ at most, so the highest frequency is still the 758 of one that isn't polar."]}, "run_times": {"this_calculation": ["Our DFT code, revPBE DFPT Γ-point phonons, permittivity and Born charges with their ground state (32 atoms, 36 k-points, further k-points of its own for the field's response): 2.1 min on 16 vCPUs (Intel Xeon)."]}}